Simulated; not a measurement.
{"formula": "Ba7Sr4Ca", "space_group": "C2/m", "property": "magnetic ground state among collinear orders", "method": {"name": "r²SCAN", "program": "dft", "known_error": "On metals with no moment on V to Ni or in an f shell in our tests, it told rightly whether a magnet has a net moment or is an antiferromagnet in 4 of 7, gave moments to 7 of 18 that have no magnetic order, and made weak magnets' moments several times too large. Its competing phases and elements may have used any of our builds. Put on one zero, their energies agreed within 0.13 meV per atom in nine of ten, but about one magnetic run in fifty ended in another state."}, "notes": ["The moments are spins alone, and a site's is that within a sphere whose radius is about 0.4 of its atom's shortest bond.", "A label such as Ba1 counts that element's sites, in the structure's order."], "caution": "Some of these results are doubtful; see the notes after them.", "values": {"magnetic_order": "antiferromagnetic", "kind_of_order_is_decided_in_this_method": true, "net_moment_μB_per_formula_unit": 0.0}, "structure": {"cell": {"a": 11.919, "b": 7.077, "c": 17.304, "beta": 92.98}, "sites": [["Ba", "2a", 0, 0, 0], ["Ba", "4i", 0.0037, 0, 0.2571], ["Ba", "4i", 0.335, 0, 0.4233], ["Ba", "4i", 0.3385, 0, 0.1674], ["Sr", "4i", 0.328, 0, 0.9166], ["Sr", "4i", 0.3292, 0, 0.6695], ["Ca", "2c", 0, 0, 0.5]], "relaxed_in": "r²SCAN", "starting_structure": "a calculated one from the Alexandria database"}, "ground_state": {"method": "r²SCAN", "program": "dft", "energy_above_hull_meV_per_atom": 11}, "notes_on_the_results": {"notes": ["By their coarse meshes of k-points, the list's energies can be several meV off.", "The crystal's relaxation began in space group P-3m1 with 12 atoms in the primitive cell, and didn't keep that symmetry.", "Spins are opposed in all of the Ba1–Ba1 pairs at 6.93 Å and in none at 7.08 Å. DFT often gives a metal weak moments that the real one lacks, so this one's may not be real.", "This is the lowest state found from five collinear starts. The list's distances and energies, per magnetic atom, are from rougher runs with fewer k-points, on the structure relaxed from parallel spins. With the two compared states relaxed and with the full k-points, this state lies 241 meV per magnetic atom below parallel spins. The list leaves out the state without moments, which lies at +122. The atoms that count as magnetic here are 1/7 of the Ba."]}}